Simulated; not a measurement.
{"formula": "Ti2FePdSb2", "space_group": "I-42d", "property": "electronic permittivity and Born charges", "method": {"name": "HSE06 perturbation theory, with the ions held, on the structure from r²SCAN", "program": "dft", "known_error": "In our tests of HSE06 on 15 magnetic insulators, beside four in which it gave no value or didn't finish, the electronic permittivity was typically 6% from the measured one, and no crystal's mean error was much over 10%, except in two compounds of Eu, whose values were 20 and 51% too high."}, "notes": ["The values leave out spin–orbit coupling.", "The remaining notes are on the crystal's structure and ground state.", "r²SCAN's large moments can open a gap in a chalcogenide or pnictide of Fe, Co or Ni that is really a metal, as FeSe is, though a real gap may also be over twice as wide.", "r²SCAN can choose the wrong magnetic order, or give one to a crystal that really has none."], "caution": "Some of these results are doubtful; see the notes after them.", "values": {"electronic_permittivity": null, "refractive_index": null, "principal_refractive_indices": null, "birefringence": null, "reflectance_below_the_gap": null, "electronic_polarisability_Å3_per_formula_unit": null, "electronic_permittivity_tensor": null, "born_charges_e": null}, "structure": {"cell": {"a": 6.061, "c": 11.979}, "sites": [["Ti", "8d", 0.2342, 0.25, 0.125], ["Fe", "4a", 0, 0, 0], ["Pd", "4b", 0, 0, 0.5], ["Sb", "8d", 0.7635, 0.25, 0.125]], "relaxed_in": "r²SCAN", "starting_structure": "a calculated one from the Open Quantum Materials Database"}, "ground_state": {"method": "r²SCAN", "program": "dft", "energy_above_hull_meV_per_atom": 0, "magnetic_order": "ferrimagnetic"}, "notes_on_the_results": {"notes": ["No permittivity is given. In HSE06 this magnet came out with no gap, or almost none. Its states weren't searched in that functional, so that needn't be the lowest."]}, "run_times": {"this_property": ["HSE06 single point (12 atoms, 36 k-points, spin-polarised): 76 s on 16 vCPUs (AMD EPYC)."]}}